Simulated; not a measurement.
{"step": "SiClF2* → SiF2* + Cl*", "face": "HfSi(210)", "about": "Part of a network of reactions for the thermal atomic layer deposition of HfSi on itself. The slab was cut from the crystal at rev-vdW-DF2's lattice (a = 6.878, b = 3.778, c = 5.234 Å), and is 6.0 Å thick, with its lowest 42% of atoms held and Si outermost. In rev-vdW-DF2 it had the lowest surface energy of 39 endings of 9 low-index faces that aren't polar, each in its smallest cell, at chemical potentials midway between those of the film's equilibria with its two neighbouring solids. In rev-vdW-DF2's tests of this slab with Cl, CO and an adatom, a finer k-mesh than the energies' moved an energy of adsorption by up to 0.004 eV (0.2%), a wider cell (where the site was the same) by 0.009 eV (0.5%), and more held layers by 0.07 eV (4.1%), where the percentages are of those energies' mean size.", "method": "Plane-wave PAW DFT in our DFT code. rev-vdW-DF2 made the structures and vibrations, from starts that learned potentials proposed, and r²SCAN+rVV10, optB88-vdW and RPBE are single points on those structures. optB88-vdW is close kin to rev-vdW-DF2, so their agreement shows little, and RPBE has no dispersion, so it binds large fragments too weakly. A star marks what is adsorbed. Each fragment is alone in its cell on a clean face, where a film that grows is crowded and rough. Energies are electronic, with no zero-point energy unless they say so. The slab is Hf24Si24, with its lowest 20 atoms held, in a cell of 1.07 nm² by 22.5 Å, with a dipole correction. Its k-mesh is 2×2 shifted for structures and 3×3 for energies, which are extrapolated from a Gaussian smearing of 0.2 eV. Each energy had a search for lower electronic states. rev-vdW-DF2's also tested for a magnet, and the other methods have spin only where it found one. Wavenumbers are with the slab held still, so by the reduced mass the stretch of a bond to one of its atoms is too low, by up to about half where that atom is much the lighter. Reactants and products are each at their lowest found, and apart, from runs that aren't among those timed here. Atoms count as bonded within 1.22 times the sum of their covalent radii plus 0.1 Å, and hollows of different stacking aren't told apart.", "search": "The learned potential PET-MAD began 18 scans and 40 guesses with the bonds half made, and refined the lowest, which it also tried at 24 other places. Another learned potential climbed from 32 copies of the lowest tops. DFT tried 3 of the lowest paths, and a lower one may exist. Moves between sites and conformers are taken to be faster than the step. One calculator jumped between all these structures, which is the likely cause of any warning on its trajectory's energy.", "known_errors": ["Against 15 barriers of small molecules on Ru, Rh, Ir and NiAl, derived from measurements (three are those of functionals that match molecular beams, one of them RPBE), the mean absolute error was 0.41 eV (46% of the mean size) in rev-vdW-DF2, 0.50 (55%) in r²SCAN+rVV10, 0.35 (39%) in optB88-vdW and 0.16 (18%) in RPBE. On average rev-vdW-DF2 put the 7 from the gas 0.56 eV (77%) too low, the 5 splittings on the surface 0.29 eV (31%) too low and the 3 recombinations 0.28 eV (22%) too high. In rev-vdW-DF2, 29 differences between them of over 0.2 eV (0.87 on average) were 58% off, and 86% had the right sign. So rev-vdW-DF2 missed our pass mark (0.2 eV and 25%, with differences under 50% off and 85% right in sign). RPBE met it. Trends between faces are barely tested. No measured case had a halogen, a precursor or a large ligand, or was on Mo or a silicide.", "A random 162 steps were searched again on PET-MAD alone, about three times as hard and from another seed. In rev-vdW-DF2 its top was over 0.1 eV lower (about 14% of a typical barrier) in 24, and that much higher in 11. Only 10 of the lower ones were converged saddles that lead to the products, and those were at most 0.5 eV lower.", "As a test of the program alone, VASP made r²SCAN+rVV10 single points on the same structures for 1099 steps of smaller fragments without spin. Its barriers differed from our DFT code's by a mean 0.004 eV (0.6% of their mean size), and by at most 0.03."], "outcome": "The top is a saddle that was converged on DFT's forces, with a negative curvature along its mode. DFT relaxations from its two sides gave the structures before and after it. Those could stop at 0.05 eV/Å, so either may be a shelf and no true minimum.", "top_above_the_reactants_eV": {"rev-vdW-DF2": 0.08, "r²SCAN+rVV10": 0.13, "optB88-vdW": 0.07, "RPBE": 0.07, "range": "0.06 eV, of values near zero (0.06 eV without RPBE)"}, "reaction_energy_eV": {"rev-vdW-DF2": -0.05, "r²SCAN+rVV10": -0.03, "optB88-vdW": -0.07, "RPBE": -0.15, "range": "0.12 eV, of values near zero (0.04 eV without RPBE)", "signs": "too near zero to tell"}, "rates": {"about": "By transition-state theory, at kT/h over the highest in free energy of the top and the two sides, with no tunnelling, diffusion or count of equivalent paths. Where two fragments meet, a constant is per site, and is to be multiplied by both coverages. The adsorbate's atoms vibrate harmonically on a rigid slab, with imaginary modes and those under 50 cm⁻¹ raised to that, which understates the entropy of what is loosely bound.", "°C": [200, 300, 400], "forward": {"rev-vdW-DF2_zero_point_change_to_the_top_eV": -0.01, "rev-vdW-DF2_prefactor_over_the_top_at_300_°C_per_s": "6.8e+12", "log10_rate_constant_per_s": {"rev-vdW-DF2": [12.1, 12.2, 12.3], "r²SCAN+rVV10": [11.6, 11.8, 12.0], "optB88-vdW": [12.2, 12.3, 12.4], "RPBE": [12.2, 12.3, 12.4], "range": [0.6, 0.5, 0.4], "range_without_RPBE": [0.6, 0.5, 0.4]}}, "backward": {"rev-vdW-DF2_zero_point_change_to_the_top_eV": 0.0, "rev-vdW-DF2_prefactor_over_the_top_at_300_°C_per_s": "2.5e+12", "log10_rate_constant_per_s": {"rev-vdW-DF2": [11.0, 11.3, 11.4], "r²SCAN+rVV10": [10.8, 11.0, 11.3], "optB88-vdW": [11.0, 11.2, 11.4], "RPBE": [10.1, 10.5, 10.8], "range": [0.9, 0.8, 0.6], "range_without_RPBE": [0.2, 0.3, 0.1]}}}, "in_rev-vdW-DF2": {"apart": {"SiClF2*": "Si to 2 Hf; F to 1 Hf; Cl to 1 Hf", "Cl*": "Cl to 1 Hf", "SiF2*": "Si to 2 Hf and 1 Si; F to 1 Hf"}, "along_the_path": {"before": {"eV_against_the_top_on_the_structures_mesh": -0.09, "parting_Si2–Cl4_Å": 2.32, "bonded": "Si to 2 Hf; F to 1 Hf; Cl to 1 Hf"}, "top": {"eV_against_the_top_on_the_structures_mesh": 0.0, "parting_Si2–Cl4_Å": 2.93, "bonded": "Si to 2 Hf; F to 1 Hf; Cl to 1 Hf"}, "after": {"eV_against_the_top_on_the_structures_mesh": -0.06, "parting_Si2–Cl4_Å": 3.82, "bonded": "Si to 2 Hf and 1 Si; F to 1 Hf; Cl to 1 Hf"}}, "at_the_top": {"bonds_to_the_slab_Å": {"Si2–Hf(s)": [2.56, 3.22], "F3–Hf(s)": [2.38], "Cl4–Hf(s)": [2.44]}, "own_bonds_Å": {"F1–Si2": 1.6, "Si2–F3": 1.71}, "bader_charge_e": -0.93, "bader_charges_e": {"F1": -0.85, "Si2": 1.42, "F3": -0.87, "Cl4": -0.64}, "work_function_eV": {"clean": 4.4, "with_it": 5.05}, "d_band_centre_of_the_bonded_atoms_when_clean_eV": 1.4, "largest_move_of_a_slab_atom_Å": 0.31, "wavenumbers_cm-1": "69i 59 76 91 127 170 205 210 281 356 592 850", "structure_Å": "F1 0.00 0.00 3.08; Si2 -0.48 -0.31 1.58; F3 -1.01 -1.91 1.85; Cl4 -2.99 1.06 2.22; Hf(s) -0.11 0.36 -0.86; Hf(s) -0.76 -2.90 -0.31; Hf(s) -3.10 1.67 -0.14"}}, "run_times": ["a search for a fragment's poses with the learned potential PET-MAD (52 atoms): 291 s on 16 vCPUs (Intel Xeon).", "a search for a step's saddles with the learned potential PET-MAD (52 atoms): 247 s on 16 vCPUs (Intel Xeon).", "rev-vdW-DF2 search for a saddle and its ends in our DFT code, with the learned potential PET-MAD choosing the steps, 2 runs (52 atoms): 314 to 328 s each on 16 vCPUs (Intel Xeon).", "rev-vdW-DF2 relaxation of a slab in our DFT code (48 atoms): 69 s on 16 vCPUs (Intel Xeon).", "rev-vdW-DF2 single point on a slab in our DFT code, with a search for lower electronic states, 3 runs (48 to 52 atoms): 25 to 248 s each on 16 vCPUs (AMD EPYC, Intel Xeon).", "r²SCAN+rVV10 single point on a slab in our DFT code, with a search for lower electronic states, 2 runs (48 to 52 atoms): 90 to 215 s each on 16 vCPUs (AMD EPYC, Intel Xeon).", "optB88-vdW single point on a slab in our DFT code, with a search for lower electronic states, 2 runs (48 to 52 atoms): 48 to 50 s each on 16 vCPUs (AMD EPYC).", "RPBE single point on a slab in our DFT code, with a search for lower electronic states, 2 runs (48 to 52 atoms): 24 to 26 s each on 16 vCPUs (AMD EPYC).", "searches for saddles and their ends with a learned potential, and not DFT (52 atoms): 27 s on one shared H100.", "rev-vdW-DF2 force constants of an adsorbate by finite differences in our DFT code (52 atoms): 1,192 s on 16 vCPUs (Intel Xeon)."]}